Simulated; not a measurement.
{"formula": "Ba3Sn2Bi3", "space_group": "C2/m", "property": "relaxed structure and formation energy", "method": {"name": "r²SCAN+rVV10", "program": "dft"}, "notes": ["The hull is built from a list of measured and predicted phases of these elements, in the same method. Most of those were relaxed by a learned potential and then loosely by DFT, which in a few left the potential's cell as it was.", "Without spin–orbit coupling, which lowers free atoms of Tl, Pb, Bi and Po, the cohesive energy is too high.", "The states at the Fermi level are averaged over about 0.1 eV.", "A label such as Ba1 counts that element's sites, in the structure's order.", "The formation energy is relative to bcc Ba, grey Sn and rhombohedral Bi.", "Our list of phases has no other structure of this formula, so none was compared."], "structure": {"cell": {"a": 23.846, "b": 4.995, "c": 5.045, "beta": 93.77}, "sites": [["Ba", "2a", 0, 0, 0], ["Ba", "4i", 0.1529, 0, 0.4944], ["Sn", "4i", 0.2729, 0, 0.1214], ["Bi", "2d", 0, 0.5, 0.5], ["Bi", "4i", 0.394, 0, 1.0018]], "relaxed_in": "r²SCAN+rVV10", "before_relaxation": {"source": "a calculated one from the Alexandria database", "space_group": "C2/m", "cell": {"a": 24.285, "b": 5.131, "c": 5.012, "beta": 92.76}, "sites": [["Ba", "2a", 0, 0, 0], ["Ba", "4i", 0.1556, 0, 0.4985], ["Sn", "4i", 0.274, 0, 0.1056], ["Bi", "2d", 0, 0.5, 0.5], ["Bi", "4i", 0.3959, 0, 0.9897]]}}, "values": {"formation_energy_eV_per_atom": -0.814, "energy_above_hull_meV_per_atom": 53, "cohesive_energy_eV_per_atom": 3.47, "band_gap_eV": 0.0, "states_at_fermi_level_per_eV_per_atom": 0.49, "unenhanced_sommerfeld_coefficient_mJ_per_K2_per_mol_of_atoms": 1.17, "density_g_per_cm3": 7.07, "volume_Å3_per_atom": 37.47, "magnetic_order": "none", "formation_energy_with_spin_orbit_eV_per_atom": -0.822, "band_gap_with_spin_orbit_eV": 0.0, "states_at_fermi_level_with_spin_orbit_per_eV_per_atom": 0.52, "dimensions_of_bonding": 3, "is_polar": false, "nearest_neighbours_Å": {"Sn–Sn": 2.96, "Sn–Bi": 2.99, "Bi–Bi": 3.45, "Ba–Sn": 3.53, "Ba–Bi": 3.55}, "neighbours": {"Ba1": "8 Bi at 3.55 Å and 2 Ba at 4.28 Å", "Ba2": "3 Sn (1 at 3.53 and 2 at 3.56 Å), 6 Bi (2 at 3.66, 2 at 3.78 and 2 at 4.42 Å) and 1 Ba at 4.28 Å [1 more Sn at 4.12 Å]", "Sn": "2 Sn at 2.96 Å, 1 Bi at 2.99 Å and 3 Ba (1 at 3.53 and 2 at 3.56 Å) [1 more Ba at 4.12 Å]", "Bi1": "4 Bi (2 at 3.45 and 2 at 3.69 Å) and 8 Ba (4 at 3.55 and 4 at 4.42 Å)", "Bi2": "1 Sn at 2.99 Å, 2 Bi at 3.45 and 3.69 Å and 6 Ba (2 at 3.55, 2 at 3.66 and 2 at 3.78 Å)"}, "lowest_mixture_of_other_formulas": [{"formula": "Ba2Bi3", "space_group": "Immm", "share_of_atoms": 0.625, "formation_energy_eV_per_atom": -0.952, "structure_is_from": "the Materials Project"}, {"formula": "BaSn2", "space_group": "P-3m1", "share_of_atoms": 0.375, "formation_energy_eV_per_atom": -0.726, "structure_is_from": "the Materials Project"}], "energy_above_that_mixture_meV_per_atom": 53}, "notes_on_the_results": {"notes": ["DFT reaches this structure both by itself and after a learned potential has taken the relaxation's first steps. No distortion of lower symmetry was looked for, except any that an order of spins or orbitals brings, so the crystal may be unstable against one.", "The values with spin–orbit coupling rest on a further run, with no atom moved. All the others leave it out. The coupling's change in the states at the Fermi level is only rough, above all near a band's edge, since its tetrahedra aren't corrected for the bands' curvature.", "No lower state came from starting with parallel or opposed spins."], "on_the_method": {"known_error": "On compounds with a large volume per atom in our tests, it missed measured formation enthalpies by 0.06 eV per atom and volumes by 1.7% on average. Its competing phases and elements may have used any of our builds. Put on one zero, their energies agreed within 0.13 meV per atom in nine of ten, but about one magnetic run in fifty ended in another state."}}, "run_times": {"relaxation_and_ground_state": ["The learned potential PET-MAD, first guess at the structure, which DFT may not use (8 atoms): 17 s on 4 vCPUs (AMD EPYC).", "r²SCAN+rVV10 single point, 6 runs (8 atoms): from 12 s (120 k-points, light settings) to 18 s (30 k-points, spin-polarised) on 4 vCPUs (AMD EPYC), summing to 88 s.", "r²SCAN+rVV10 single point, 6 runs (spin-polarised, light settings): from 8 s (8 atoms, 120 k-points) to 21 s (16 atoms, 72 k-points) on 16 vCPUs (AMD EPYC), summing to 87 s.", "r²SCAN+rVV10 relaxation, 4 runs (8 atoms): from 11 s (60 k-points, 6 steps) to 50 s (320 k-points, 10 steps) on 16 vCPUs (AMD EPYC), summing to 1.9 min.", "r²SCAN+rVV10 single point with band energies (8 atoms, 160 k-points, bands at 228 k-points): 14 s on 16 vCPUs (AMD EPYC).", "r²SCAN+rVV10 single point with density of states (8 atoms, 64 k-points, 512-point k-mesh for the density of states): 13 s on 16 vCPUs (AMD EPYC).", "r²SCAN+rVV10+SOC single point with density of states (8 atoms, 64 k-points, 512-point k-mesh for the density of states): 43 s on 16 vCPUs (AMD EPYC).", "Together these used 80 vCPU-minutes."]}}